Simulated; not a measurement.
{"formula": "Zn2Te3O8", "space_group": "C2/c", "property": "relaxed structure and ground state", "method": {"name": "r²SCAN+D3", "program": "dft", "in_general": "The crystal is relaxed with density functional theory in a plane-wave PAW code, using r²SCAN+D3, with spin. That is r²SCAN, a meta-GGA functional, with the D3(BJ) correction for dispersion forces. DFT starts from a learned potential's guess (PET-MAD or PET-OMat) where that lies near the starting structure, and from the starting structure too where the guess goes far. A few collinear magnetic orders are tried wherever a moment survives, and the relaxation keeps the starting symmetry unless such an order lowers it. All this is at 0 K, for perfectly ordered crystals, without zero-point energy, spin–orbit coupling or a Hubbard U. D3 adds an attraction between pairs of atoms, whose strength goes by their elements and their numbers of neighbours. It is used with Becke–Johnson damping and without its three-body term. D4 has one, but its pair terms differ too, since they depend on charges and have other fitted numbers. In the binding between layers, chains or molecules, that difference outweighed the triples in about half of 38 crystals that we compared. For some elements the pairs' strength can change abruptly with the number of neighbours, which put steps of up to 75 meV per atom in the energies of their measured crystals as we scaled the cells. Such steps turned up with Cr, Mn, Fe, Co, Ni, Ge, Mo, Tc, Ru, Pd, In, Sn, W, Re, Tl and Pb, though seldom with some of them."}, "values": {"volume_Å3_per_atom": 14.45, "density_g_per_cm3": 5.67, "formation_energy_eV_per_atom": -1.301, "band_gap_eV": 3.81, "least_direct_gap_eV": 3.83, "magnetic_order": "none"}, "structure": {"cell": {"a": 12.596, "b": 5.164, "c": 11.717, "beta": 99.55}, "sites": [["Zn", "8f", 0.2283, 0.2155, 0.3443], ["Te", "4e", 0, 0.8564, 0.25], ["Te", "8f", 0.1353, 0.2027, 0.0524], ["O", "8f", 0.0815, 0.0834, 0.3553], ["O", "8f", 0.1128, 0.1108, 0.6392], ["O", "8f", 0.1958, 0.384, 0.1875], ["O", "8f", 0.2352, 0.5174, 0.4639]], "relaxed_in": "r²SCAN+D3", "starting_structure": "a measured one from the Crystallography Open Database", "before_relaxation": {"space_group": "C2/c", "cell": {"a": 12.71, "b": 5.21, "c": 11.82, "beta": 100}, "sites": [["Zn", "8f", 0.228, 0.2112, 0.3455], ["Te", "4e", 0, 0.8615, 0.25], ["Te", "8f", 0.1368, 0.196, 0.0544], ["O", "8f", 0.0788, 0.072, 0.356], ["O", "8f", 0.112, 0.12, 0.638], ["O", "8f", 0.197, 0.376, 0.1883], ["O", "8f", 0.239, 0.5, 0.465]]}}, "measured": ["Measured at an unlisted temperature: a = 12.710 Å, b = 5.210 Å, c = 11.820 Å and β = 100.00° (Naturwissenschaften 53, 273, 1966; COD 1528555). The relaxed volume is 2.5% smaller. In the measured cell, the relaxed fractional coordinates put every atom within 0.11 Å of its measured place."], "notes_on_the_results": {"notes": ["Relaxed Zn₂Te₃O₈: space group C2/c, 26 atoms in the primitive cell, 14.45 Å³ per atom, 5.67 g/cm³", "Neighbours: Zn has 6 O (5 at 1.99 to 2.17 and 1 at 2.52 Å) [ZnO₆ octahedron, uneven bonds, angles 72 to 106°]. Te1 has 4 O (2 at 1.88 and 2 at 2.09 Å). Te2 has 4 O (3 at 1.89 to 1.96 and 1 at 2.28 Å). O1 has 1 Te at 1.88 Å and 1 Zn at 1.99 Å (Te–O–Zn 126°). O2 has 2 Te at 1.96 and 2.09 Å and 1 Zn at 2.17 Å. O3 has 1 Te at 1.89 Å and 2 Zn at 2.01 and 2.03 Å. O4 has 2 Te at 1.93 and 2.28 Å and 2 Zn at 2.09 and 2.52 Å. The shortest Zn–Zn distance is 3.50 Å.", "Formation energy: −1.301 eV per atom, from hcp Zn (space group P6_3/mmc), trigonal Te (space group P3_121) and O₂ molecules.", "Magnetism: no moments survive from a start with parallel spins.", "Band gap (r²SCAN+D3): 3.81 eV, indirect, from a point near k = (0.75, 0.33, −0.25) to the zone-boundary point k = (1, 0, 0). The least direct gap is 3.83 eV, at a point near k = (1, 0.14, 0). Here k is in the reciprocal axes of the conventional cell."]}, "run_times": {"this_calculation": ["r²SCAN+D3 single point (26 atoms, 24 k-points, spin-polarised): 44 s on 4 vCPUs (Intel Xeon).", "r²SCAN+D3 single point (26 atoms, 98 k-points): 7 s on 16 vCPUs (AMD EPYC).", "r²SCAN+D3 relaxation (26 atoms, 24 k-points, 8 steps): 12 s on 16 vCPUs (AMD EPYC).", "r²SCAN+D3 single point with band energies, 2 runs (26 atoms, 24 k-points): 8 s (bands at 64 k-points) and 9 s (bands at 39 k-points) on 16 vCPUs.", "s-dftd3, D3 dispersion energies at several volumes (26 atoms): 1 s on 4 vCPUs (Intel Xeon).", "Together these used 13 vCPU-minutes."]}}